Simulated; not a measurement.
{"formula": "Sn3PS4F3", "space_group": "R3", "property": "elastic stiffness", "method": {"name": "r²SCAN, from the stresses under strains of about 1% with the atoms relaxed, at 0 K", "program": "dft", "known_error": "In our tests of r²SCAN on semiconductors and insulators without moments, the bulk modulus was typically 6% from the measured one (167 crystals), and the shear modulus 4%, mostly too high (57)."}, "notes": ["The constants are the independent ones, in Voigt's notation, with x along a and y in the plane of a and b.", "The first three moduli are a polycrystal's, as Hill's means of Reuss's and Voigt's bounds, and they give the sound speeds and the Debye temperature. The hydrostatic bulk modulus is a single crystal's, in the limit of zero pressure. The minimum conductivity is Cahill's estimate of what vibrations alone would carry in the same solid fully disordered, at high temperature, and isn't the crystal's.", "An elastically stable crystal can still have unstable vibrations.", "The values leave out spin–orbit coupling.", "The remaining notes are on the crystal's structure and ground state.", "The gap in r²SCAN is typically 20 to 30% too narrow, by our tests."], "caution": "Some of these results are doubtful; see the notes after them.", "structure": {"cell": {"a": 12.909, "c": 5.929}, "sites": [["Sn", "9b", 0.092, 0.5293, 0], ["P", "3a", 0, 0, 0.91], ["S", "3a", 0, 0, 0.5659], ["S", "9b", -0.1134, 0.8299, 1.0243], ["F", "9b", 0.099, 0.3897, 0.163]], "relaxed_in": "r²SCAN", "starting_structure": "a calculated one from the Open Quantum Materials Database"}, "values": {"bulk_modulus_GPa": 10.1, "shear_modulus_GPa": 5.7, "young_modulus_GPa": 14.4, "poisson_ratio": 0.26, "elastically_stable": true, "elastic_constants_GPa": {"C11": 12.2, "C12": 6.7, "C13": 6.3, "C33": 37.3, "C44": 8.6, "C14": -0.9, "C15": 0.2}, "density_g_per_cm3": 3.33, "hydrostatic_bulk_modulus_GPa": 9.1, "bulk_modulus_bounds_GPa": [9.1, 11.1], "shear_modulus_bounds_GPa": [4.6, 6.8], "universal_anisotropy_index": 2.7, "bulk_over_shear_modulus": 1.78, "young_moduli_along_x_y_z_GPa": [8.1, 8.1, 33.1], "linear_compressibilities_along_x_y_z_per_TPa": [49.6, 49.6, 10.1], "longitudinal_sound_speed_km_per_s": 2.31, "transverse_sound_speed_km_per_s": 1.31, "mean_sound_speed_km_per_s": 1.45, "debye_temperature_K": 146, "minimum_lattice_thermal_conductivity_W_per_m_K": 0.31}, "ground_state": {"method": "r²SCAN", "program": "dft", "energy_above_hull_meV_per_atom": 49, "magnetic_order": "none"}, "notes_on_the_results": {"notes": ["The crystal is so anisotropic that its polycrystal's shear modulus, and what follows from that, is only a rough guide.", "The remaining notes are on the crystal's structure and ground state.", "The crystal's relaxation moved far from the starting structure."]}, "run_times": {"this_property": ["r²SCAN relaxation in a fixed cell for the elastic constants, 5 runs (11 atoms, 80 k-points): from 11 s (4 steps) to 28 s (6 steps) on 16 vCPUs (AMD EPYC), summing to 1.9 min."]}}